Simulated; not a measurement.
{"formula": "PbSnTe2", "space_group": "R3m", "property": "surface energy and band edges", "of": {"face": "(0 1 -1 8)", "terminations": ["Te, with Pb at 0.59 Å beneath it as cut", "Sn, with Te at 0.49 Å beneath it as cut"]}, "method": {"name": "r²SCAN+rVV10 on a slab, with HSE06 for the band edges that are marked so", "program": "dft", "known_error": "In our tests on ten faces, ionisation energies were on average 0.4 eV off in HSE06 and 0.8 in r²SCAN, and up to 1.1 and 1.7 too low (MgO), and seven faces' affinities 0.3 and 0.4 eV off on average, and up to 0.9 and 1.2; the surface energy is untested."}, "notes": ["Layers, chains or molecules can stay where the learned potential left them, with forces under the limit, so the outer atoms' moves are unsure.", "The cut breaks 8.7 Sn–Te (3.03 to 3.33 Å) and 1.7 Pb–Te (3.10 Å) bonds per nm², besides 3.5 Pb–Te (3.60 Å) contacts, for the two new faces together.", "The slab's two sides differ, so its energy and stress are their means, and any pair of numbers is in the order of the terminations.", "The slab is bare and stoichiometric. A learned potential (PET-OMat) chose its cut and starting positions, from which r²SCAN+rVV10 relaxed it, with its middle held. A reconstruction may have been missed.", "The remaining notes are on the crystal's structure and ground state.", "Without spin–orbit coupling, the gap in r²SCAN+rVV10 of a compound of Pb, Bi or Po can be far wider than the real one, as it is in PbTe and Bi₂Te₃.", "With spin–orbit coupling a gap in r²SCAN+rVV10 is usually too narrow, so it needn't be nearer the real one than the gap without."], "caution": "Some of these results are doubtful; see the notes after them.", "structure": {"cell": {"a": 4.42, "c": 24.235}, "sites": [["Pb", "3a", 0, 0, 0], ["Sn", "3a", 0, 0, 0.172], ["Te", "3a", 0, 0, 0.5937], ["Te", "3a", 0, 0, 0.7713]], "relaxed_in": "r²SCAN+rVV10", "starting_structure": "a calculated one from the Alexandria database", "slab": {"atoms": 40, "thickness_A": 23.8, "surface_cell": {"a": 4.42, "b": 13.02, "gamma": 90.0}}}, "values": {"mean_surface_energy_J_per_m2": 0.36, "ionisation_energy_eV": [4.5, 4.3], "electron_affinity_eV": [4.16, 3.97], "ionisation_energy_hse06_eV": [4.55, 4.31], "electron_affinity_hse06_eV": [4.02, 3.79], "mean_tensile_surface_stress_averaged_over_directions_N_per_m": 0.2, "outer_atoms_move_out_from_slab_middle_A": [{"Te": -0.05}, {"Sn": -0.2}]}, "ground_state": {"method": "r²SCAN+rVV10", "program": "dft", "energy_above_hull_meV_per_atom": 58, "magnetic_order": "none"}, "notes_on_the_results": {"notes": ["The values leave out spin–orbit coupling, which takes the crystal's gap from 0.33 to 0.00 eV, and can move both band edges. If it inverts the bands, the real face may have states that cross the gap.", "Another cut of this face gives 0.36 J/m², as the mean of its two sides.", "The remaining notes are on the crystal's structure and ground state.", "Another structure of this formula, one from the Materials Project in space group R-3m, lies 53 meV per atom below the crystal."]}, "run_times": {"this_property": ["The learned potential PET-OMat, first guess at the structure, which DFT may not use (4 atoms): 7 s on 4 vCPUs (Intel Xeon).", "The learned potential PET-OMat, screening and relaxations of candidate slabs, 6 runs (at most 128 atoms): from 18 s (1 face) to 3.3 min (12 faces) on 16 vCPUs, summing to 5.7 min.", "r²SCAN+rVV10 single point, 33 runs: from 15 s (12 atoms, 169 k-points, cell with vacuum) to 3.7 min (24 atoms, 91 k-points, cell with vacuum) on 16 vCPUs, summing to 31 min.", "r²SCAN+rVV10 single point, 18 runs: from 10 s (4 atoms, 245 k-points) to 1.7 min (4 atoms, 1,716 k-points) on 4 vCPUs (AMD EPYC), summing to 11 min.", "r²SCAN+rVV10 relaxation in a fixed cell, 9 runs (cell with vacuum): from 34 s (20 atoms, 15 k-points, 7 steps) to 78 s (40 atoms, 10 k-points, 8 steps) on 16 vCPUs (AMD EPYC), summing to 7.2 min.", "r²SCAN+rVV10 single point with band energies, 4 runs (21 k-points, bands at 21 k-points, cell with vacuum): from 43 s (28 atoms) to 1.7 min (40 atoms) on 16 vCPUs, summing to 4.9 min.", "r²SCAN+rVV10 single point with band energies, 2 runs (4 atoms, bands at 1 k-point): 6 s (108 k-points) and 8 s (196 k-points) on 4 vCPUs (AMD EPYC).", "HSE06 single point with band energies (4 atoms, 108 k-points, bands at 9 k-points): 20 s on 16 vCPUs (AMD EPYC).", "HSE06 single point, 4 runs (8 k-points, cell with vacuum): from 7.0 min (20 atoms) to 23 min (28 atoms) on 16 vCPUs (AMD EPYC), summing to 60 min.", "Together these used 30 vCPU-hours.", "These runs were for 13 cuts of its faces together."]}}